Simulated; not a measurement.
{"formula": "RbBrCl3", "space_group": "P1", "property": "relaxed structure and formation energy", "method": {"name": "r²SCAN+rVV10", "program": "dft"}, "notes": ["The hull is built from a list of measured and predicted phases of these elements, in the same method. Most of those were relaxed by a learned potential and then loosely by DFT, which in a few left the potential's cell as it was.", "A label such as Rb1 counts that element's sites, in the structure's order.", "The formation energy is relative to bcc Rb, solid Br₂ and Cl₂ molecules.", "Our list of phases has no other structure of this formula, so none was compared.", "The gap of a halide in r²SCAN+rVV10 is typically 25 to 35% too narrow, by our tests."], "structure": {"cell": {"a": 5.274, "b": 6.99, "c": 8.746, "alpha": 83.13, "beta": 91.97, "gamma": 78.43}, "sites": [["Rb", "1a", 0, 0, 0], ["Rb", "1a", 0.4855, 0.3805, 0.4822], ["Br", "1a", 0.036, 0.4847, 0.1582], ["Br", "1a", 0.7233, 0.6729, 0.7485], ["Cl", "1a", 0.0111, 0.857, 0.524], ["Cl", "1a", 0.2141, 1.0038, 0.3666], ["Cl", "1a", 0.4417, 0.2371, 0.1368], ["Cl", "1a", 0.4842, 0.9934, 0.7722], ["Cl", "1a", 0.6558, 0.7075, 0.1935], ["Cl", "1a", 0.9907, 0.3568, 0.713]], "relaxed_in": "r²SCAN+rVV10", "before_relaxation": {"source": "a calculated one from the Open Quantum Materials Database", "space_group": "P1", "cell": {"a": 5.409, "b": 7.331, "c": 9.126, "alpha": 80.48, "beta": 88.79, "gamma": 77.48}, "sites": [["Rb", "1a", 0, 0, 0], ["Rb", "1a", 0.4925, 0.3302, 0.4803], ["Br", "1a", 0.0474, 0.469, 0.1662], ["Br", "1a", 0.7379, 0.646, 0.7449], ["Cl", "1a", 0.0242, 0.8347, 0.5246], ["Cl", "1a", 0.2156, 0.9849, 0.3617], ["Cl", "1a", 0.4353, 0.2201, 0.1336], ["Cl", "1a", 0.5174, 0.9531, 0.7874], ["Cl", "1a", 0.683, 0.6878, 0.2123], ["Cl", "1a", 0.9709, 0.3377, 0.696]]}}, "values": {"formation_energy_eV_per_atom": -1.05, "energy_above_hull_meV_per_atom": 14, "cohesive_energy_eV_per_atom": 2.3, "band_gap_eV": 2.56, "gap_is_direct": false, "least_direct_gap_eV": 2.62, "density_g_per_cm3": 2.88, "volume_Å3_per_atom": 31.3, "magnetic_order": "none", "dimensions_of_bonding": 3, "is_polar": true, "nearest_neighbours_Å": {"Cl–Cl": 2.07, "Br–Cl": 2.33, "Rb–Cl": 3.25}, "neighbours": {"Rb1": "8 Cl (7 at 3.29 to 3.41 and 1 at 3.87 Å) and 3 Br (1 at 3.67, 1 at 3.81 and 1 at 3.85 Å) [1 more Cl at 4.40 Å]", "Rb2": "8 Cl at 3.25 to 4.09 Å and 2 Br at 3.54 and 3.62 Å [1 more Br at 4.23 Å]", "Br1": "2 Cl at 2.33 and 2.50 Å (177° apart) and 3 Rb (1 at 3.54, 1 at 3.67 and 1 at 3.85 Å)", "Br2": "2 Cl at 2.38 and 2.43 Å (176° apart) and 2 Rb at 3.62 and 3.81 Å", "Cl1": "1 Cl at 2.07 Å and 2 Rb at 3.81 and 4.09 Å", "Cl2": "1 Cl at 2.07 Å and 2 Rb at 3.37 and 3.47 Å", "Cl3, Cl4 and Cl6": "1 Br at 2.38 to 2.50 Å and 3 Rb at 3.25 to 3.48 Å", "Cl5": "1 Br at 2.33 Å and 3 Rb (1 at 3.35, 1 at 3.47 and 1 at 3.87 Å)"}, "lowest_mixture_of_other_formulas": [{"formula": "RbBrCl2", "space_group": "Pa-3", "share_of_atoms": 0.8, "formation_energy_eV_per_atom": -1.278, "structure_is_from": "our own calculations"}, {"formula": "Cl2", "space_group": "Cmce", "share_of_atoms": 0.2, "formation_energy_eV_per_atom": -0.207, "structure_is_from": "the Materials Project"}], "energy_above_that_mixture_meV_per_atom": 14}, "notes_on_the_results": {"notes": ["DFT reaches this structure both by itself and after a learned potential has taken the relaxation's first steps. No distortion of lower symmetry was looked for, except any that an order of spins or orbitals brings, so the crystal may be unstable against one.", "No moments survive from a start with parallel spins.", "The band gap is indirect, from the zone-boundary point k = (0.5, 0.5, 0) to the zone-boundary point k = (0, 0.5, 0). The least direct gap lies at the zone-boundary point k = (0.5, 0, 0). Here k is in the reciprocal axes of the conventional cell."], "on_the_method": {"known_error": "On compounds with a large volume per atom in our tests, it missed measured formation enthalpies by 0.06 eV per atom and volumes by 1.7% on average. Its competing phases and elements may have used any of our builds. Put on one zero, their energies agreed within 0.13 meV per atom in nine of ten, but about one magnetic run in fifty ended in another state."}}, "run_times": {"relaxation_and_ground_state": ["The learned potential PET-MAD, first guess at the structure, which DFT may not use (10 atoms): 16 s on 4 vCPUs (Intel Xeon).", "r²SCAN+rVV10 single point, 3 runs (10 atoms): from 8 s (36 k-points, spin-polarised) to 10 s (140 k-points) on 16 vCPUs (AMD EPYC), summing to 27 s.", "r²SCAN+rVV10 relaxation, 3 runs (10 atoms): from 6 s (24 k-points, 2 steps) to 12 s (36 k-points, 9 steps) on 16 vCPUs (AMD EPYC), summing to 29 s.", "r²SCAN+rVV10 single point with band energies, 2 runs (10 atoms, 36 k-points): 9 s (bands at 112 k-points) and 9 s (bands at 76 k-points) on 16 vCPUs (AMD EPYC).", "Together these used 21 vCPU-minutes."]}}